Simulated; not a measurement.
{"formula": "BaAu2Zn3", "space_group": "P6/mmm", "property": "relaxed structure and formation energy", "method": {"name": "r²SCAN", "program": "dft", "known_error": "On alloys and other crystals with few anions or none in our tests, it missed measured formation enthalpies by 0.05 eV per atom and volumes by 1.5% on average. Its competing phases and elements may have used any of our builds. Put on one zero, their energies agreed within 0.13 meV per atom in nine of ten, but about one magnetic run in fifty ended in another state."}, "notes": ["A learned potential took the relaxation's first steps, and DFT finished it. No distortion of lower symmetry was looked for, except any that an order of spins or orbitals brings, so the crystal may be unstable against one.", "The values with spin–orbit coupling rest on a further run, with no atom moved. All the others leave it out.", "The hull is built from a list of measured and predicted phases of these elements, in the same method. Most of those were relaxed by a learned potential and then loosely by DFT, which in a few left the potential's cell as it was.", "In our tests the cohesive energies of 22 transition metals missed by 0.4 eV per atom on average, and a compound carries its elements' errors in proportion.", "The states at the Fermi level are averaged over about 0.1 eV.", "The formation energy is relative to bcc Ba, fcc Au and hcp Zn."], "values": {"formation_energy_eV_per_atom": -0.407, "energy_above_hull_meV_per_atom": 86, "cohesive_energy_eV_per_atom": 2.62, "band_gap_eV": 0.0, "states_at_fermi_level_per_eV_per_atom": 0.45, "unenhanced_sommerfeld_coefficient_mJ_per_K2_per_mol_of_atoms": 1.07, "density_g_per_cm3": 9.65, "volume_Å3_per_atom": 20.87, "magnetic_order": "none", "formation_energy_with_spin_orbit_eV_per_atom": -0.411, "band_gap_with_spin_orbit_eV": 0.0, "states_at_fermi_level_with_spin_orbit_per_eV_per_atom": 0.48, "dimensions_of_bonding": 3, "is_polar": false, "nearest_neighbours_Å": {"Au–Zn": 2.71, "Ba–Au": 3.37}, "neighbours": {"Ba": "6 Au at 3.37 Å, 12 Zn at 3.61 Å and 2 Ba at 4.25 Å", "Au": "6 Zn at 2.71 Å, 3 Ba at 3.37 Å and 3 Au at 3.37 Å", "Zn": "4 Au at 2.71 Å, 4 Zn at 2.92 Å and 4 Ba at 3.61 Å [icosahedron]"}, "lowest_mixture_of_other_formulas": [{"formula": "Ba2Au5Zn5", "space_group": "Amm2", "share_of_atoms": 0.645, "formation_energy_eV_per_atom": -0.537, "structure_is_by_analogy": true}, {"formula": "BaZn13", "space_group": "Fm-3c", "share_of_atoms": 0.226, "formation_energy_eV_per_atom": -0.216, "structure_is_from": "the Materials Project"}, {"formula": "Ba2Au3Zn", "space_group": "Fmmm", "share_of_atoms": 0.129, "formation_energy_eV_per_atom": -0.712, "structure_is_from": "OQMD"}], "energy_above_that_mixture_meV_per_atom": 80}, "structure": {"cell": {"a": 5.832, "c": 4.251}, "sites": [["Ba", "1a", 0, 0, 0], ["Au", "2c", "1/3", "2/3", 0], ["Zn", "3g", 0.5, 0, 0.5]], "relaxed_in": "r²SCAN", "before_relaxation": {"source": "a calculated one from the Alexandria database", "space_group": "P6/mmm", "cell": {"a": 5.87, "c": 4.358}, "sites": [["Ba", "1a", 0, 0, 0], ["Au", "2c", "1/3", "2/3", 0], ["Zn", "3g", 0.5, 0, 0.5]]}}, "notes_on_the_results": {"notes": ["The crystal lies 86 meV per atom above another structure of this formula, one from our own calculations in space group Cmcm. That structure has a formation energy of −0.493 eV per atom and 20.8 Å³ per atom, and is listed with 12 atoms in its primitive cell. On its own mesh of k-points, that structure's gap is zero in r²SCAN.", "No lower state came from starting with parallel spins."]}, "run_times": {"relaxation_and_ground_state": ["The learned potential PET-MAD, first guess at the structure, which DFT may not use (6 atoms): 9 s on 4 vCPUs (Intel Xeon).", "r²SCAN single point, 5 runs (6 atoms): from 5 s (288 k-points, light settings) to 21 s (972 k-points) on 4 vCPUs, summing to 61 s.", "r²SCAN relaxation (6 atoms, 441 k-points, 4 steps): 9 s on 4 vCPUs (AMD EPYC).", "r²SCAN single point with band energies (6 atoms, 441 k-points, bands at 164 k-points): 16 s on 4 vCPUs (Intel Xeon).", "r²SCAN single point with density of states (6 atoms, 175 k-points, 1,400-point k-mesh for the density of states): 15 s on 4 vCPUs (Intel Xeon).", "r²SCAN+SOC single point with density of states (6 atoms, 175 k-points, 1,400-point k-mesh for the density of states): 29 s on 16 vCPUs (Intel Xeon).", "Together these used 15 vCPU-minutes."]}}